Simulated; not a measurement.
{"formula": "CaZnSi2O6", "space_group": "C2/c", "property": "electronic permittivity and Born charges", "method": {"name": "HSE06 perturbation theory, with the ions held, on the structure from r²SCAN", "program": "dft", "known_error": "In our tests of HSE06 on 19 crystals without moments, the electronic permittivity was typically 2% from the measured one, and at worst 35% too low."}, "notes": ["The indices and the reflectance, at normal incidence, hold well below the gap and above the vibrations, and the polarisability is by Clausius and Mossotti's relation. A single permittivity is a mean over directions, and the single index and the reflectance follow from the mean electronic permittivity. The principal indices are listed lowest first, and the birefringence is their spread.", "Tensors have x along a and y in the plane of a and b, and a Born tensor is that of the atom at its site's listed position, with a row for each direction of the field. An element's sites are numbered in the structure's order.", "The structure's stability wasn't tested in HSE06.", "The remaining notes are on the crystal's structure and ground state.", "The gap in r²SCAN is typically 20 to 30% too narrow, by our tests."], "structure": {"cell": {"a": 9.815, "b": 8.95, "c": 5.256, "beta": 105.93}, "sites": [["Ca", "4e", 0, 0.2009, 0.25], ["Zn", "4e", 0, 0.5943, 0.25], ["Si", "8f", 0.2136, 0.0927, 0.7699], ["O", "8f", 0.1164, 0.4111, 0.1439], ["O", "8f", 0.1396, 0.2492, 0.6775], ["O", "8f", 0.1499, 0.0186, 0.005]], "relaxed_in": "r²SCAN", "starting_structure": "a measured one from the Crystallography Open Database"}, "values": {"electronic_permittivity": 2.95, "refractive_index": 1.72, "principal_refractive_indices": [1.702, 1.714, 1.737], "birefringence": 0.035, "reflectance_below_the_gap": 0.07, "electronic_polarisability_Å3_per_formula_unit": 10.4, "electronic_permittivity_tensor": [[2.93, 0, 0.05], [0, 2.94, 0], [0.05, 0, 2.98]], "born_charges_e": [{"site": "Ca", "mean": 2.44, "tensor": [[2.36, 0, 0.14], [0, 2.42, 0], [0.13, 0, 2.55]]}, {"site": "Zn", "mean": 2.39, "tensor": [[2.41, 0, 0.07], [0, 2.44, 0], [0.03, 0, 2.31]]}, {"site": "Si", "mean": 3.25, "tensor": [[3.17, -0.25, 0.03], [0.03, 3.15, -0.14], [0.07, -0.06, 3.42]]}, {"site": "O1", "mean": -1.89, "tensor": [[-2.26, 0.12, -0.22], [0.03, -1.67, -0.04], [-0.25, -0.01, -1.74]]}, {"site": "O2", "mean": -1.86, "tensor": [[-1.72, 0.5, -0.18], [0.46, -2.1, 0.15], [-0.15, 0.05, -1.76]]}, {"site": "O3", "mean": -1.91, "tensor": [[-1.58, -0.21, 0.27], [-0.17, -1.81, 0.59], [0.25, 0.65, -2.34]]}]}, "measured": ["Measured: refractive index 1.72 (powder, at 589 nm, middle principal value, optical microscopy)."], "ground_state": {"method": "r²SCAN", "program": "dft", "energy_above_hull_meV_per_atom": 10, "magnetic_order": "none"}, "run_times": {"this_property": ["HSE06 single point (20 atoms, 12 k-points): 9 s on 16 vCPUs (AMD EPYC).", "HSE06 DFPT permittivity and Born charges with their ground state (20 atoms, 12 k-points): 2.8 min on 16 vCPUs (AMD EPYC).", "Together these used 48 vCPU-minutes."]}}